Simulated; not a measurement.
{"formula": "SnCl2·2H2O", "space_group": "P2_1/c", "property": "lattice thermal conductivity", "of": {"temperature_K": 600}, "method": {"name": "the phonons' Boltzmann equation with three-phonon, four-phonon and isotope scattering, and wave-like tunnelling between branches, on forces from r²SCAN+rVV10", "program": "The DFT code, phono3py 4.13 and FourPhonon 1.3, with our own scripts for the force constants", "known_error": "In our tests near 300 K, some in PBEsol, crystals that were too anharmonic for this method or had imaginary modes came out at 0.3 to 4 times the measured value."}, "notes": ["The crystal is taken as perfectly ordered, and any mixing of its elements on one kind of site, as in a solid solution, would usually lower the conductivity, and greatly if their masses differ widely.", "An element's sites are numbered in the order in which the structure lists them.", "Wavevectors q are in the reciprocal axes of the conventional cell.", "The values leave out spin–orbit coupling.", "The remaining notes are on the crystal's structure and ground state.", "In a crystal of molecules, the gap in r²SCAN+rVV10 was typically 35 to 45% narrower than by G₀W₀ in our tests."], "caution": "Some of these results are doubtful; see the notes after them.", "structure": {"cell": {"a": 8.937, "b": 7.109, "c": 8.811, "beta": 113.43}, "sites": [["Sn", "4e", 0.1231, 0.2481, 0.473], ["O", "4e", 0.395, 0.1678, 0.0891], ["O", "4e", 0.4326, 0.7025, 0.5944], ["H", "4e", 0.3432, 0.7111, 0.038], ["H", "4e", 0.4013, 0.0279, 0.0983], ["H", "4e", 0.4528, 0.1984, 0.0157], ["H", "4e", 0.4905, 0.7476, 0.2067], ["Cl", "4e", 0.1962, 0.5007, 0.2061], ["Cl", "4e", 0.2244, 0.008, 0.324]], "relaxed_in": "r²SCAN+rVV10", "starting_structure": "a calculated one from the Materials Project"}, "values": {"conductivity_W_per_m_K": null}, "ground_state": {"method": "r²SCAN+rVV10", "program": "dft", "energy_above_hull_meV_per_atom": 0, "magnetic_order": "none"}, "notes_on_the_results": {"notes": ["The conductivity isn't settled, since in displacements as large as thermal motion's at 600 K the cubic forces are 31.6% of the harmonic ones, and we trust force constants of the lattice at rest only up to 30%. The fitted force constants give no imaginary phonon.", "Its phonons' widths are on average 39.9% of their frequencies, counting none as over 100%, where we trust this perturbation theory only up to 8%. Without four-phonon scattering, whose calculated rates are unsure once they are so high, the mean width would be 10.6%. Much of the heat would pass by tunnelling between modes, which this method overestimates in a crystal of weakly bound layers, chains or molecules. The solution itself came to 1.27 W/(m K), as a mean over directions. That and the figures below may be far off, and count as no values. In our tests, crystals that were too anharmonic mostly came out at 0.4 to 0.9 times their measured conductivities, but CuI at 4 times. The force constants were fitted to the forces in 70 randomly displaced supercells, with Born charges found by perturbation theory with r²SCAN.", "By direction, the solution came to 1.02 W/(m K) along a, 1.23 along b and 1.37 along c, and its principal values are 0.99, 1.23 and 1.58. The lowest lies 13° from a. The lowest isn't settled, since much of it is tunnelling between modes, which this method overestimates across weakly bound layers or chains. The middle principal value, 1.23, may be too high, since 90% of it is tunnelling between modes, which this method overestimates across weakly bound chains or molecules.", "The heat capacity is 2.15 MJ/(m³ K). In displacements as large as classical thermal motion's, the cubic forces are 32% of the harmonic ones. The strongest bonds set that figure, which says little of a loosely held atom. Over all the modes, most of which carry little heat, the phonons' widths are on average 39.9% of their frequencies, and would be 10.6% without four-phonon scattering. Four-phonon collisions make 37% of the scattering of those that carry the heat.", "Half of the heat is carried by phonons below 29 cm⁻¹, and nine tenths below 154, in a spectrum that reaches 3634 and whose widest gap runs from 1701 to 3052. Half is carried by free paths of over 2.5 nm, in modes that hold 0.76% of the heat capacity. Half is carried by phonons that are faster than 1.5 km/s, and half by those that live longer than 1.5 ps. These medians follow whichever modes still carry the heat, so more scattering can raise them.", "By frequency, in steps of 50 cm⁻¹ from zero, the shares of the heat are 76, 9, 5, 2, 3 and 2%, with 3% above 300. By branch, counted from the lowest at each wavevector, the first 6 carry 25, 24, 20, 5, 2 and 2%, and the other 102 together 23%.", "These are the 8 modes with the largest shares of the heat on this mesh of 125 wavevectors, each with its number of equivalent wavevectors, its frequency, speed and lifetime, and their joint share: branch 3 at q = (1/5, 0, 0), ×2, 23 cm⁻¹, 2.7 km/s, 3.2 ps, 3.8%; branch 3 at q = (0, 0, 1/5), ×2, 28 cm⁻¹, 3.0 km/s, 2.5 ps, 3.7%; branch 3 at q = (1/5, 0, −1/5), ×2, 25 cm⁻¹, 2.7 km/s, 2.5 ps, 3.1%; branch 1 at q = (0, 1/5, 1/5), ×4, 21 cm⁻¹, 1.8 km/s, 2.7 ps, 2.6%; branch 2 at q = (0, 0, 1/5), ×2, 16 cm⁻¹, 1.9 km/s, 4.2 ps, 2.5%; branch 1 at q = (1/5, 1/5, −1/5), ×4, 22 cm⁻¹, 1.6 km/s, 3.1 ps, 2.5%; branch 2 at q = (0, 1/5, 1/5), ×4, 23 cm⁻¹, 1.7 km/s, 2.6 ps, 2.4%; branch 2 at q = (0, 1/5, 0), ×2, 20 cm⁻¹, 2.0 km/s, 2.9 ps, 2.4%. The modes nearest Γ also stand for the longer waves that the mesh misses, so their shares, and those of the lowest frequencies, depend on the mesh. The four-phonon rates are sampled at random, so the lifetime and share of a mode that is scattered mostly that way can be far off.", "It would be 9% higher without four-phonon scattering, the same with one isotope of each element, and the same by relaxation times, which treat every collision as resisting the flow. Tunnelling between modes gives 90% of it, or 1.1 W/(m K), which is left out of the shares of the heat above. In grains of 100 nm, whose walls scatter every phonon, it is 1.26 W/(m K), or 99% as much. That includes 1.1 W/(m K) of tunnelling, which was calculated again with the walls' scattering added to the modes' widths. Of the heat in those grains, tunnelling aside, half is carried below 30 cm⁻¹ and nine tenths below 158, and the lowest three branches carry 67%. Tunnelling isn't calculated again for the mean values without four-phonon scattering and with one isotope of each element, but is held at 1.1 W/(m K).", "By the fitted force constants, the lowest optical mode at Γ is 38 cm⁻¹, moving the atoms mostly along c, with 82% of its kinetic energy on Sn and 13% on Cl; and the lowest mode of the waves that double the cell, at q = (1/2, 0, 0), is 26 cm⁻¹, moving the atoms mostly along c, with 55% of its kinetic energy on Sn, 30% on Cl (17% on Cl2 and 13% on Cl1) and 14% on O. Under 40 cm⁻¹ the fit can be off by tens of cm⁻¹, and can hide a weak instability. A mode can be low because its atoms are heavy, so these shares needn't show which atom is held most loosely.", "At 600 K its phonons are strongly damped. Heat then also shifts their frequencies, which is left out, and can change the value by a third or more. The widths and the four-phonon share may be too high, and the conductivity too low, since the crystal has stiff bonds, with phonons up to 3634 cm⁻¹, and where such bonds swing, as in a molecular ion, this method can overstate four-phonon scattering. Hydrogen's zero-point motion is large, and its effect on the force constants is left out. In our test, r²SCAN gave LiH 1.5 times its measured conductivity, and NaH 3 times a pressed pellet's.", "A separate calculation of its harmonic spectrum, by frozen waves, found no imaginary mode at its own wavevectors."]}, "run_times": {"this_property": ["Drawing of randomly displaced supercells: 4 s on 4 vCPUs (AMD EPYC).", "r²SCAN+rVV10 single point, 74 runs: from 8 s (144 atoms, 2 k-points) to 52 s (180 atoms, 4 k-points) on 16 vCPUs (Intel Xeon), summing to 25 min.", "r²SCAN DFPT permittivity and Born charges with their ground state (36 atoms, 24 k-points, further k-points of its own for the field's response): 25 s on 16 vCPUs (Intel Xeon).", "phono3py and FourPhonon, phonon Boltzmann transport with three-phonon scattering and randomly sampled four-phonon processes, after a fit of force constants to given forces (36 atoms, 125 three-phonon q-points): 13 min on 16 vCPUs (AMD EPYC).", "Together these used 10 vCPU-hours."]}}